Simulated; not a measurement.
{"property": "how strain changes a point defect's energies", "host": "B2 NiAl", "formula": "NiAl", "defect": "Al on a site of Ni", "symbol": "Al_Ni", "method": "Plane-wave PAW DFT, in a supercell of 128 sites with 6×6×6 k-points, Methfessel–Paxton smearing of 0.2 eV and the defect's own symmetry, at 0 K and without vibrations, dispersion or spin–orbit coupling. It started on that site and was rattled and relaxed, and no other site was searched. PBEsol relaxed the atoms to 0.005 eV/Å without strain, and to 0.01 at each strain of the series. r²SCAN and RPBE each moved the atoms again, without strain. Each method has its own lattice and elastic constants, and its cutoff's middle is 390 eV in PBEsol, 570 eV in r²SCAN and 390 eV in RPBE. Each relaxed cell was searched for lower electronic states of that symmetry. A strained one starts from the unstrained structure and magnetic order, so another form may come lower under strain. Dipoles come from the stress less the perfect supercell's, averaged over the defect's own symmetry.", "known_error": "On about 4×4×4 k-points the main method (PBEsol, or RPBE in Fe, Co and Ni) missed 63 measured volumes of solutes and vacancies in elemental metals by just over 25% of their mean size on average, with every clear sign right, which narrowly fails a mark that was set beforehand. It was worst in iron and for both vacancies that were checked, whose contractions came out about twice the measured ones. No compound was checked. The series' departures from straight lines depend on the k-mesh, and are unsure.", "definitions": "Strain and stress are positive in tension. The conventional cell's a lies along x and its b in the plane of x and y, and tensors are listed as xx, yy, zz, yz, xz and xy. The elastic dipole is minus the formation energy's slope in the strain, with the atoms' chemical potentials fixed. The relaxation volume is that energy's slope in the pressure, where 1 Å³ is 6.24 meV/GPa. It's the crystal's change of volume at a fixed number of sites. An atom's listed neighbours are only its nearest, and may leave out bonds that are over about a tenth longer. Under biaxial strain the crystal is a film on the named plane with a free face, and under uniaxial stress a bar along the named direction with free sides, both by linear elasticity.", "notes": [], "host_crystal": {"space_group": "Pm-3m", "a_b_c_Å": {"PBEsol": [2.862, 2.862, 2.862], "r²SCAN": [2.864, 2.864, 2.864], "RPBE": [2.916, 2.916, 2.916]}, "volume_per_atom_Å3": {"PBEsol": 11.72, "r²SCAN": 11.74, "RPBE": 12.4}, "bulk_modulus_GPa": {"PBEsol": 173, "r²SCAN": 176, "RPBE": 149}, "elastic_constants_in_PBEsol_GPa": {"C11": 225, "C12": 147, "C44": 128}}, "structure_in_PBEsol": {"point_group_within_0.04_Å": "m-3m", "in_words": "One Al has 8 Al at 2.60 Å and 6 Ni at 2.79 Å, and lies on a site of Ni, which in the perfect crystal has 8 neighbours at a mean 2.48 Å.", "nearest_atoms_Å": ["Al 0.00 0.00 0.00", "Al 1.50 1.50 1.50", "Al -1.50 1.50 1.50", "Al 1.50 1.50 -1.50", "Al -1.50 1.50 -1.50", "Al -1.50 -1.50 1.50", "Al 1.50 -1.50 1.50", "Al -1.50 -1.50 -1.50", "Al 1.50 -1.50 -1.50", "Ni 0.00 0.00 2.79", "Ni 2.79 0.00 0.00", "Ni -2.79 0.00 0.00", "Ni 0.00 0.00 -2.79", "Ni 0.00 2.79 0.00", "Ni 0.00 -2.79 0.00"]}, "Bader_charges_and_volumes_in_PBEsol": "Al +0.15 e and 12.9 Å³; the perfect host's Al +1.74 e and 6.2 Å³; the perfect host's Ni -1.74 e and 17.2 Å³", "elastic_dipole_eV": {"PBEsol": [7.4, 7.4, 7.4, 0.0, 0.0, 0.0], "r²SCAN": [7.3, 7.3, 7.3, 0.0, 0.0, 0.0], "RPBE": [6.5, 6.5, 6.5, 0.0, 0.0, 0.0]}, "relaxation_volume_Å3": {"PBEsol": 6.8, "r²SCAN": 6.6, "RPBE": 6.9}, "slopes_of_the_formation_energy": {"meV_per_%_of_biaxial_strain": {"(0 0 1)": {"PBEsol": -51, "r²SCAN": -53, "RPBE": -45}}, "meV_per_%_of_strain_under_uniaxial_stress": {"[1 0 0]": {"PBEsol": -16, "r²SCAN": -16, "RPBE": -13}}}, "agreement_of_the_methods": "Each of the defect's volumes and slopes has 3 methods. Of the 3 that aren't close to zero, they agree on every sign, and their range is a median 16% of the largest size.", "series_in_PBEsol": {"hydrostatic_pressure": {"volume_change_%": [-1.5, 0.0, 1.5], "pressure_GPa": [2.68, 0.0, -2.5], "defect": {"change_in_formation_energy_meV": [112, 0, -110], "mean_distance_from_Al_to_its_8_nearest_Al_Å": [2.587, 2.601, 2.615]}}, "biaxial_strain_on_(0 0 1)": {"strain_%": [-2.0, -1.0, 0.0, 1.0, 2.0], "stress_GPa": [-3.42, -1.75, 0.0, 1.86, 3.87], "volume_change_per_unit_strain": 0.69, "defect": {"change_in_formation_energy_meV": [91, 46, 0, -58, -117], "mean_distance_from_Al_to_its_8_nearest_Al_Å": [2.588, 2.594, 2.601, 2.608, 2.616]}}, "uniaxial_stress_along_[1 0 0]": {"strain_%": [-1.0, 0.0, 1.0], "stress_GPa": [-1.16, 0.0, 1.02], "volume_change_per_unit_strain": 0.21, "defect": {"change_in_formation_energy_meV": [13, 0, -18], "mean_distance_from_Al_to_its_8_nearest_Al_Å": [2.599, 2.601, 2.603]}}}, "run_times": ["PBEsol relaxation, in the DFT code (128 atoms): 22 s on 32 vCPUs (AMD EPYC).", "PBEsol relaxation and search for lower states of the perfect supercell, in the DFT code (128 atoms): 56 s on 32 vCPUs (AMD EPYC).", "PBEsol relaxation and search for lower states, in the DFT code (128 atoms): 75 s on 32 vCPUs (AMD EPYC).", "PBEsol relaxations and searches for lower states under strain of the perfect supercell, in the DFT code, 3 runs (128 atoms): 116 to 393 s each on 32 vCPUs (AMD EPYC).", "PBEsol relaxations and searches for lower states under strain, in the DFT code, 3 runs (128 atoms): 134 to 431 s each on 32 vCPUs (AMD EPYC).", "r²SCAN relaxation and search for lower states of the perfect supercell, in the DFT code (128 atoms): 123 s on 32 vCPUs (AMD EPYC).", "r²SCAN relaxation and search for lower states, in the DFT code (128 atoms): 170 s on 32 vCPUs (AMD EPYC).", "RPBE relaxation and search for lower states of the perfect supercell, in the DFT code (128 atoms): 76 s on 32 vCPUs (AMD EPYC).", "RPBE relaxation and search for lower states, in the DFT code (128 atoms): 75 s on 32 vCPUs (AMD EPYC)."]}